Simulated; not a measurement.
{"formula": "W18O49", "space_group": "P2/m", "property": "relaxed structure and ground state", "method": {"name": "r²SCAN", "program": "VASP 6.6.1", "in_general": "The crystal is relaxed with density functional theory in VASP, a plane-wave PAW code, using r²SCAN, a meta-GGA functional, with spin. DFT starts from a learned potential's guess (PET-MAD or PET-OMat) where that lies near the starting structure, and from the starting structure too where the guess goes far. A few collinear magnetic orders are tried wherever a moment survives, and the relaxation keeps the starting symmetry unless such an order lowers it. All this is at 0 K, for perfectly ordered crystals, without zero-point energy, spin–orbit coupling, a Hubbard U or long-range dispersion forces. VASP gives the energies, forces and stresses, and our own optimiser moves the atoms and the cell, with the stress corrected for the finite cutoff.", "caveats": ["This is the oxide that is also written WO₂.₇₂."]}, "values": {"volume_Å3_per_atom": 13.17, "density_g_per_cm3": 7.7, "formation_energy_eV_per_atom": -2.307, "cohesive_energy_eV_per_atom": 6.5, "band_gap_eV": 0.0, "magnetic_order": "none"}, "structure": {"cell": {"a": 14.055, "b": 3.786, "c": 17.723, "beta": 110.64}, "sites": [["W", "2m", 0.0242, 0, 0.776], ["W", "2m", 0.0705, 0, 0.5723], ["W", "2m", 0.1244, 0, 0.0862], ["W", "2m", 0.2006, 0, 0.4136], ["W", "2m", 0.2457, 0, 0.7555], ["W", "2m", 0.2845, 0, 0.9527], ["W", "2m", 0.3527, 0, 0.2786], ["W", "2m", 0.3679, 0, 0.6276], ["W", "2m", 0.4942, 0, 0.8583], ["O", "1a", 0, 0, 0], ["O", "2m", 0.0354, 0, 0.1493], ["O", "2m", 0.0844, 0, 0.4631], ["O", "2m", 0.092, 0, 0.3124], ["O", "2m", 0.0968, 0, 0.6935], ["O", "2m", 0.175, 0, 0.8407], ["O", "2m", 0.2063, 0, 0.0155], ["O", "2m", 0.2344, 0, 0.1876], ["O", "2m", 0.2245, 0, 0.6357], ["O", "2m", 0.291, 0, 0.3579], ["O", "2m", 0.3044, 0, 0.5176], ["O", "2m", 0.3546, 0, 0.8684], ["O", "2m", 0.3821, 0, 0.7447], ["O", "2m", 0.4184, 0, 0.1941], ["O", "2m", 0.4126, 0, 0.035], ["O", "2m", 0.4955, 0, 0.3527], ["O", "2n", 0.0325, 0.5, 0.7772], ["O", "2n", 0.0727, 0.5, 0.5755], ["O", "2n", 0.1276, 0.5, 0.0864], ["O", "2n", 0.197, 0.5, 0.4166], ["O", "2n", 0.2457, 0.5, 0.7566], ["O", "2n", 0.2843, 0.5, 0.9482], ["O", "2n", 0.3574, 0.5, 0.2807], ["O", "2n", 0.365, 0.5, 0.6301], ["O", "2n", 0.4867, 0.5, 0.8607]], "relaxed_in": "r²SCAN", "starting_structure": "a calculated one from the Materials Project", "before_relaxation": {"space_group": "P2/m", "cell": {"a": 14.199, "b": 3.859, "c": 18.287, "beta": 109.71}, "sites": [["W", "2m", 0.0254, 0, 0.7766], ["W", "2m", 0.083, 0, 0.5834], ["W", "2m", 0.1252, 0, 0.0849], ["W", "2m", 0.1921, 0, 0.4176], ["W", "2m", 0.2537, 0, 0.7605], ["W", "2m", 0.2865, 0, 0.9506], ["W", "2m", 0.3449, 0, 0.2797], ["W", "2m", 0.3725, 0, 0.6277], ["W", "2m", 0.4998, 0, 0.8568], ["O", "1a", 0, 0, 0], ["O", "2m", 0.0289, 0, 0.146], ["O", "2m", 0.0738, 0, 0.4687], ["O", "2m", 0.0862, 0, 0.312], ["O", "2m", 0.105, 0, 0.6998], ["O", "2m", 0.1756, 0, 0.8413], ["O", "2m", 0.2067, 0, 0.0231], ["O", "2m", 0.2267, 0, 0.1898], ["O", "2m", 0.2336, 0, 0.6398], ["O", "2m", 0.2896, 0, 0.3589], ["O", "2m", 0.3081, 0, 0.5215], ["O", "2m", 0.3619, 0, 0.8711], ["O", "2m", 0.3891, 0, 0.7455], ["O", "2m", 0.4115, 0, 0.1961], ["O", "2m", 0.4145, 0, 0.0414], ["O", "2m", 0.4882, 0, 0.3512], ["O", "2n", 0.0338, 0.5, 0.7772], ["O", "2n", 0.0812, 0.5, 0.5835], ["O", "2n", 0.1251, 0.5, 0.0878], ["O", "2n", 0.1899, 0.5, 0.4208], ["O", "2n", 0.2527, 0.5, 0.7606], ["O", "2n", 0.2853, 0.5, 0.9495], ["O", "2n", 0.3498, 0.5, 0.2793], ["O", "2n", 0.3721, 0.5, 0.6322], ["O", "2n", 0.4906, 0.5, 0.8563]]}}, "measured": ["Measured at an unlisted temperature: a = 14.028 Å, b = 3.783 Å, c = 17.704 Å and β = 110.59° (Lamire et al., Revue de Chimie Minerale 24, 369, 1987; COD 1001678). The relaxed volume is 0.3% larger. In the measured cell, the relaxed fractional coordinates put every atom within 0.05 Å of its measured place."], "notes_on_the_results": {"notes": ["Relaxed W₁₈O₄₉: space group P2/m, 67 atoms in the primitive cell, 13.17 Å³ per atom, 7.70 g/cm³", "Neighbours: W1, W3, W4, W6, W7, W8 and W9 have 6 O at 1.78 to 2.11 Å [WO₆ octahedron, uneven bonds, angles 70 to 107°]. W2 has 6 O at 1.89 to 2.06 Å and 1 W at 2.63 Å [WO₆ octahedron, angles 70 to 99°]. W5 has 7 O at 1.89 to 2.08 Å [WO₇ pentagonal bipyramid]. O1, O2, O4, O7, O8, O10, O11, O15, O17, O18, O19, O20, O21, O22, O23, O24 and O25 have 2 W at 1.80 to 1.98 Å (157 to 180° apart). O3, O5, O6, O9 and O12 have 3 W at 1.99 to 2.11 Å. O13 has 3 W (1 at 1.99, 1 at 2.01 and 1 at 2.07 Å). O14 has 2 W at 1.78 and 2.02 Å (165° apart). O16 has 2 W at 1.83 and 1.97 Å (152° apart).", "DFT ends in this structure both from the starting structure and from a learned potential's guess.", "Formation energy: −2.307 eV per atom, from bcc W (space group Im-3m) and O₂ molecules.", "Cohesive energy: 6.50 eV per atom, from free atoms. The elements' own are W 7.98, O 2.81. These all leave out spin–orbit coupling, which usually lowers a free atom's energy more than a bound one's, and so would probably lower the crystal's cohesive energy by up to about 0.10 eV per atom.", "Magnetism: no moments. Weak ones appear on a coarse mesh of k-points, but not on the finest. A doubled cell would be over our limit of 80 atoms, and so spins that are one cell apart couldn't be opposed, as in W–W pairs at 3.79 Å. Moments that survive only when those are opposed would have been missed.", "Band gap (r²SCAN): none, so it is a metal. Its Fermi level lies about 0.9 eV above a gap of about 0.3 eV, with 8 electrons between them for every 67 atoms. The density of states at the Fermi level, averaged over about 0.1 eV, is 0.18 per eV per atom."]}, "run_times": {"this_calculation": ["The learned potential PET-MAD, first guess at the structure, which DFT may not use (67 atoms): 29 s on 4 vCPUs (Intel Xeon).", "VASP, r²SCAN single point, 10 runs (67 atoms, light settings): from 19 min (6 k-points, spin-polarised) to 62 min (21 k-points, spin-polarised) on 16 vCPUs, summing to 5.5 h.", "VASP, r²SCAN single point, 2 runs (67 atoms, 64 k-points, spin-polarised): 99 min to 1.7 h each on 32 vCPUs (AMD EPYC).", "The learned potential PET-OMat, finite-difference Hessian to precondition DFT's relaxation, 4 runs (67 atoms): 30 to 72 s each on 4 vCPUs, summing to 3.0 min.", "VASP, r²SCAN relaxation, 4 runs (67 atoms, spin-polarised): from 4.0 h (12 k-points, 12 steps) to 7.6 h (64 k-points, 7 steps) on 32 vCPUs, summing to 21 h.", "VASP, r²SCAN single point with band energies (67 atoms, 64 k-points, bands at 57 k-points): 71 min on 32 vCPUs (AMD EPYC).", "Together these used 898 vCPU-hours."]}}